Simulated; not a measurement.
{"formula": "Mg2In3CrS8", "space_group": "R-3m", "property": "relaxed structure and formation energy", "method": {"name": "r²SCAN", "program": "dft", "known_error": "On compounds other than oxides and halides in our tests, it missed measured formation enthalpies by 0.06 eV per atom and volumes by 1.6% on average. Its competing phases and elements may have used any of our builds. Put on one zero, their energies agreed within 0.13 meV per atom in nine of ten, but about one magnetic run in fifty ended in another state."}, "notes": ["A learned potential took the relaxation's first steps, and DFT finished it. No distortion of lower symmetry was looked for, except any that an order of spins or orbitals brings, so the crystal may be unstable against one.", "The hull is built from a list of measured and predicted phases of these elements, in the same method. Most of those were relaxed by a learned potential and then loosely by DFT, which in a few left the potential's cell as it was.", "In our tests the cohesive energies of 22 transition metals missed by 0.4 eV per atom on average, and a compound carries its elements' errors in proportion.", "A label such as S1 counts that element's sites, in the structure's order.", "Our list of phases has no other structure of this formula, so none was compared.", "The relaxed crystal is itself among the listed phases, one from the Materials Project.", "Its gap is called direct or indirect in the zone of the magnetic cell, which is twice as large as the crystal's primitive cell and folds its bands.", "r²SCAN can choose the wrong magnetic order, or give one to a crystal that really has none."], "caution": "Some of these results are doubtful; see the notes after them.", "structure": {"cell": {"a": 7.549, "c": 18.365}, "sites": [["Mg", "6c", 0, 0, 0.3749], ["In", "9d", 0.5, 0, 0.5], ["Cr", "3a", 0, 0, 0], ["S", "6c", 0, 0, 0.2427], ["S", "18h", 0.1518, 0.8482, 0.08]], "relaxed_in": "r²SCAN", "before_relaxation": {"source": "a calculated one from the Materials Project", "space_group": "R-3m", "cell": {"a": 7.598, "c": 18.495}, "sites": [["Mg", "6c", 0, 0, 0.3752], ["In", "9d", 0.5, 0, 0.5], ["Cr", "3a", 0, 0, 0], ["S", "6c", 0, 0, 0.2431], ["S", "18h", 0.1508, 0.8492, 0.0795]]}}, "values": {"formation_energy_eV_per_atom": -1.078, "energy_above_hull_meV_per_atom": 18, "cohesive_energy_eV_per_atom": 3.77, "band_gap_eV": 1.89, "gap_is_direct": false, "least_direct_gap_eV": 1.96, "density_g_per_cm3": 3.86, "volume_Å3_per_atom": 21.58, "magnetic_order": "antiferromagnetic", "kind_of_order_is_decided_in_this_method": true, "net_moment_μB_per_formula_unit": 0.0, "dimensions_of_bonding": 3, "is_polar": false, "nearest_neighbours_Å": {"Mg–S": 2.43, "Cr–S": 2.47, "In–S": 2.59}, "neighbours": {"Mg": "4 S (1 at 2.43 and 3 at 2.48 Å) [MgS₄ tetrahedron]", "In": "6 S (2 at 2.59 and 4 at 2.63 Å) [InS₆ octahedron, angles 82 to 98°]", "Cr": "6 S at 2.47 Å [CrS₆ octahedron]", "S1": "1 Mg at 2.43 Å and 3 In at 2.59 Å", "S2": "1 Cr at 2.47 Å, 1 Mg at 2.48 Å and 2 In at 2.63 Å"}, "shortest_distances_of_other_pairs_Å": {"In–Cr": 3.76, "In–In": 3.77}, "lowest_mixture_of_other_formulas": [{"formula": "MgIn2S4", "space_group": "Fd-3m", "share_of_atoms": 0.75, "formation_energy_eV_per_atom": -1.046, "structure_is_from": "the Materials Project"}, {"formula": "MgCr2S4", "space_group": "Fd-3m", "share_of_atoms": 0.25, "formation_energy_eV_per_atom": -1.248, "structure_is_from": "the Materials Project"}], "energy_above_that_mixture_meV_per_atom": 18}, "notes_on_the_results": {"notes": ["Through its 4 S, Mg shares corners with 9 In and 3 Cr. Through its 6 S, In shares edges with 4 In and 2 Cr, and corners with 6 Mg. Through its 6 S, Cr shares edges with 6 In, and corners with 6 Mg.", "The formation energy is relative to hcp Mg, tetragonal In, antiferromagnetic bcc Cr and orthorhombic S₈.", "Without a U, the gap in r²SCAN of a compound with moments on an open d shell can be several times too narrow."]}, "run_times": {"relaxation_and_ground_state": ["The learned potential PET-OMat, first guess at the structure, which DFT may not use (14 atoms): 7 s on 4 vCPUs (AMD EPYC).", "r²SCAN single point, 8 runs: from 6 s (14 atoms, 3×3×3 k-mesh, light settings) to 18 s (14 atoms, 128 k-points, spin-polarised) on 4 vCPUs (AMD EPYC), summing to 1.7 min.", "r²SCAN single point, 3 runs (28 atoms, spin-polarised): from 13 s (32 k-points, light settings) to 19 s (64 k-points) on 16 vCPUs (AMD EPYC), summing to 46 s.", "r²SCAN relaxation (14 atoms, 3×3×3 k-mesh, spin-polarised, 5 steps): 16 s on 4 vCPUs (AMD EPYC).", "r²SCAN single point with band energies, 2 runs (28 atoms, 64 k-points, spin-polarised): 15 s (bands at 11 k-points) and 34 s (bands at 26 k-points) on 16 vCPUs (AMD EPYC).", "Together these used 34 vCPU-minutes."]}}